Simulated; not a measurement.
{"formula": "KCaMnCl6", "space_group": "C2/c", "property": "relaxed structure and formation energy", "method": {"name": "r²SCAN+U+rVV10 (U = 1.7 eV on Mn)", "program": "dft", "known_error": "On oxides and halides with a U in our tests, it missed measured formation enthalpies by 0.03 eV per atom and volumes by 2% on average. Its competing phases and elements may have used any of our builds. Put on one zero, their energies agreed within 0.13 meV per atom in nine of ten, but about one magnetic run in fifty ended in another state."}, "notes": ["A learned potential took the relaxation's first steps, and DFT finished it. No distortion of lower symmetry was looked for, except any that an order of spins or orbitals brings, so the crystal may be unstable against one.", "The hull is built from a list of measured and predicted phases of these elements, in the same method. Most of those were relaxed by a learned potential and then loosely by DFT, which in a few left the potential's cell as it was.", "The energies of the metals with a U, and of O₂, F₂ and Cl₂, each have a shift that is fitted to measured formation enthalpies.", "A label such as Cl1 counts that element's sites, in the structure's order.", "The formation energy is relative to bcc K, fcc Ca, Mn's fitted energy and Cl₂'s fitted energy.", "Our list of phases has no other structure of this formula, so none was compared.", "In our tests on five chlorides and bromides, the gap in r²SCAN with a U was up to 1.5 eV too narrow.", "r²SCAN+U+rVV10 can choose the wrong magnetic order, or give one to a crystal that really has none."], "caution": "Some of these results are doubtful; see the notes after them.", "values": {"formation_energy_eV_per_atom": -1.95, "energy_above_hull_meV_per_atom": 53, "band_gap_eV": 0.7, "gap_is_direct": false, "least_direct_gap_eV": 0.75, "density_g_per_cm3": 2.27, "volume_Å3_per_atom": 28.14, "magnetic_order": "ferromagnetic", "kind_of_order_is_decided_in_this_method": false, "net_moment_μB_per_formula_unit": 4.0, "dimensions_of_bonding": 3, "is_polar": false, "nearest_neighbours_Å": {"Mn–Cl": 2.32, "Ca–Cl": 2.64, "K–Cl": 3.03}, "neighbours": {"K": "6 Cl (2 at 3.03, 2 at 3.09 and 2 at 3.12 Å) [KCl₆ octahedron, angles 84 to 96°]", "Ca": "6 Cl (2 at 2.64, 2 at 2.75 and 2 at 2.77 Å) [CaCl₆ octahedron, angles 73 to 103°]", "Mn": "6 Cl (2 at 2.32, 2 at 2.33 and 2 at 2.58 Å) [MnCl₆ octahedron, uneven bonds, angles 87 to 95°]", "Cl1": "1 Mn at 2.32 Å, 1 Ca at 2.75 Å and 1 K at 3.09 Å", "Cl2": "1 Mn at 2.33 Å, 1 Ca at 2.77 Å and 1 K at 3.12 Å", "Cl3": "1 Mn at 2.58 Å, 1 Ca at 2.64 Å and 1 K at 3.03 Å"}, "shortest_distances_of_other_pairs_Å": {"Ca–Mn": 3.88}, "lowest_mixture_of_other_formulas": [{"formula": "K2MnCl6", "space_group": "Fm-3m", "share_of_atoms": 0.5, "formation_energy_eV_per_atom": -1.639, "structure_is_from": "the Materials Project"}, {"formula": "CaCl2", "space_group": "Pbca", "share_of_atoms": 0.333, "formation_energy_eV_per_atom": -2.734, "structure_is_by_analogy": true}, {"formula": "MnCl2", "space_group": "R-3m", "share_of_atoms": 0.167, "formation_energy_eV_per_atom": -1.635, "structure_is_from": "the Materials Project"}], "energy_above_that_mixture_meV_per_atom": 53}, "structure": {"cell": {"a": 6.948, "b": 11.243, "c": 12.984, "beta": 92.86}, "sites": [["K", "4a", 0, 0, 0], ["Ca", "4e", 0, 0.3204, 0.25], ["Mn", "4e", 0, 0.6653, 0.25], ["Cl", "8f", 0.1308, 0.4824, 0.8575], ["Cl", "8f", 0.1603, 0.1919, 0.8527], ["Cl", "8f", 0.2113, 0.1733, 0.3673]], "relaxed_in": "r²SCAN+U+rVV10 (U = 1.7 eV on Mn)", "before_relaxation": {"source": "a calculated one from the Alexandria database", "space_group": "P-31c", "cell": {"a": 6.794, "c": 13.519}, "sites": [["K", "2b", 0, 0, 0], ["Ca", "2c", "1/3", "2/3", 0.25], ["Mn", "2d", "2/3", "1/3", 0.25], ["Cl", "12i", 0.0376, 0.3887, 0.6455]]}}, "notes_on_the_results": {"notes": ["The lowest orders that were compared lie within 1 meV per magnetic atom of each other, so in this method the crystal would order only below about 10 K, if at all, unless other pairs of spins couple more strongly.", "The crystal's relaxation began in space group P-31c with 18 atoms in the primitive cell, and didn't keep that symmetry.", "Through its 6 Cl, Ca shares edges with 3 Mn. Through its 6 Cl, Mn shares edges with 3 Ca. That count leaves out K.", "The CaCl₂ in the mixture lies 10 meV per atom below a measured form, which is in space group Pnnm (COD 1011280).", "The magnetic order is undecided, since the lowest states are too close to rank with confidence.", "The gap depends on the order: in r²SCAN+U+rVV10 and on the same k-points, another state, with opposed spins and no net moment, has a gap that is 0.07 eV wider.", "Occupations of the d shells' natural orbitals, out of 1 for each spin, with U = 1.7 eV on Mn: Mn, majority 1.00 × 3, 0.99, 0.60 and minority 0.24, 0.15, 0.06, 0.05 × 2.", "The electrons with a U may settle in several states, and this is the lowest that a search found in this cell.", "The band gap is indirect, from Γ to the zone-boundary point k = (0, 1, 0). Both edges of the gap belong to the majority spin. The least direct gap within one spin lies at a point near k = (0, 0.62, 0). Here k is in the reciprocal axes of the conventional cell."]}, "run_times": {"relaxation_and_ground_state": ["The learned potential PET-OMat, first guess at the structure, which DFT may not use (18 atoms): 12 s on 4 vCPUs (AMD EPYC).", "r²SCAN+U+rVV10 single point, 3 runs (18 atoms, 32 k-points, spin-polarised): 2.0 to 3.6 min each on 4 vCPUs (Intel Xeon), summing to 7.9 min.", "r²SCAN+U+rVV10 search for the lowest filling of the orbitals, 3 runs (18 atoms, spin-polarised, light settings): from 29 s (9 k-points) to 7.9 min (12 k-points) on 4 vCPUs (Intel Xeon), summing to 9.1 min.", "r²SCAN+U+rVV10 single point, 5 runs (18 atoms, spin-polarised): from 17 s (12 k-points, light settings) to 94 s (32 k-points) on 4 vCPUs (Intel Xeon), summing to 3.8 min.", "r²SCAN+U+rVV10 single point, 19 runs (spin-polarised): from 10 s (18 atoms, 50 k-points, light settings) to 59 s (18 atoms, 96 k-points) on 16 vCPUs (Intel Xeon), summing to 9.3 min.", "r²SCAN+U+rVV10 relaxation, 2 runs (18 atoms, spin-polarised, 7 steps): 40 s (42 k-points) and 54 s (48 k-points) on 16 vCPUs (Intel Xeon).", "r²SCAN+U+rVV10 single point with band energies, 2 runs (18 atoms, 96 k-points, spin-polarised): 44 s (bands at 37 k-points) and 78 s (bands at 78 k-points) on 16 vCPUs (Intel Xeon).", "Together these used 4.8 vCPU-hours."]}}